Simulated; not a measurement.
{"formula": "CuZn2F6", "space_group": "P2_1/c", "property": "lattice thermal conductivity", "of": {"temperature_K": 600}, "method": {"name": "the phonons' Boltzmann equation with three-phonon, four-phonon and isotope scattering but none by spins, and wave-like tunnelling between branches, on forces from r²SCAN", "program": "The DFT code, phono3py 4.13 and FourPhonon 1.3, with our own scripts for the force constants", "known_error": "In our tests near 300 K, some in PBEsol, crystals that were too anharmonic for this method or had imaginary modes came out at 0.3 to 4 times the measured value."}, "notes": ["The crystal is taken as perfectly ordered, and any mixing of its elements on one kind of site, as in a solid solution, would usually lower the conductivity, and greatly if their masses differ widely.", "The forces are those of the ferromagnetic state that was calculated, at 0 K. Heat that the spins carry is left out, and so is their scattering of phonons. That scattering would lower the lattice's part, above all where the spins are disordered. In our test at 300 K, MnF₂, MnO and MnTe, and NiO and Fe₂O₃ with a U, came out at 0.7 to 1.4 times their measured conductivities, but Cr₂O₃ at 3.4 times.", "An element's sites are numbered in the order in which the structure lists them.", "Wavevectors q are in the reciprocal axes of the conventional cell.", "The remaining notes are on the crystal's structure and ground state.", "r²SCAN can choose the wrong magnetic order, or give one to a crystal that really has none."], "caution": "Some of these results are doubtful; see the notes after them.", "values": {"conductivity_W_per_m_K": null}, "structure": {"cell": {"a": 5.208, "b": 4.753, "c": 10.024, "beta": 118.42}, "sites": [["Cu", "2a", 0, 0, 0], ["Zn", "4e", 0.3185, 0.0273, 0.8117], ["F", "4e", 0.0019, 0.2094, 0.1712], ["F", "4e", 0.3229, 0.1893, 0.0042], ["F", "4e", 0.3514, 0.733, 0.1705]], "relaxed_in": "r²SCAN", "starting_structure": "a calculated one from the Alexandria database"}, "ground_state": {"method": "r²SCAN", "program": "dft", "energy_above_hull_meV_per_atom": 43, "magnetic_order": "ferromagnetic", "kind_of_order_is_decided_in_this_method": false}, "notes_on_the_results": {"notes": ["The conductivity isn't settled, since in displacements as large as thermal motion's at 600 K the cubic forces are 32.7% of the harmonic ones, and we trust force constants of the lattice at rest only up to 30%. The fitted force constants give no imaginary phonon.", "Its phonons' widths are on average 12.0% of their frequencies, where we trust this perturbation theory only up to 8%. The solution itself came to 1.67 W/(m K), as a mean over directions. That and the figures below may be far off, and count as no values. In our tests, crystals that were too anharmonic mostly came out at 0.4 to 0.9 times their measured conductivities, but CuI at 4 times. The force constants were fitted to the forces in 78 randomly displaced supercells, with Born charges found by perturbation theory with PBEsol+U, on the crystal as relaxed in that, with a U of 7 eV on Cu.", "By direction, the solution came to 2.14 W/(m K) along a, 1.19 along b and 1.96 along c, and its principal values are 1.19, 1.59 and 2.23. The lowest lies along b.", "The heat capacity is 3.28 MJ/(m³ K). In displacements as large as classical thermal motion's, the cubic forces are 33% of the harmonic ones. The strongest bonds set that figure, which says little of a loosely held atom. Over all the modes, most of which carry little heat, the phonons' widths are on average 12.0% of their frequencies. Four-phonon collisions make 18% of the scattering of those that carry the heat.", "Half of the heat is carried by phonons below 56 cm⁻¹, and nine tenths below 170, in a spectrum that reaches 539. Half is carried by free paths of over 4.4 nm, in modes that hold 1.3% of the heat capacity. Half is carried by phonons that are faster than 2.2 km/s, and half by those that live longer than 1.7 ps. These medians follow whichever modes still carry the heat, so more scattering can raise them.", "By frequency, in steps of 50 cm⁻¹ from zero, the shares of the heat are 43, 35, 10, 4, 2 and 2%, with 3% above 300. By branch, counted from the lowest at each wavevector, the first 6 carry 21, 23, 21, 7, 7 and 2%, and the other 48 together 20%.", "These are the 8 modes with the largest shares of the heat on this mesh of 405 wavevectors, each with its number of equivalent wavevectors, its frequency, speed and lifetime, and their joint share: branch 3 at q = (0, 1/9, 0), ×2, 29 cm⁻¹, 3.5 km/s, 13 ps, 3.1%; branch 3 at q = (0, 0, 1/5), ×2, 37 cm⁻¹, 4.8 km/s, 6.1 ps, 2.4%; branch 3 at q = (1/9, 0, −1/5), ×2, 45 cm⁻¹, 5.5 km/s, 4.2 ps, 2.2%; branch 3 at q = (1/9, 1/9, −1/5), ×4, 53 cm⁻¹, 4.8 km/s, 2.8 ps, 2.0%; branch 1 at q = (0, 1/9, 1/5), ×4, 20 cm⁻¹, 1.8 km/s, 19 ps, 1.9%; branch 2 at q = (0, 1/9, 0), ×2, 20 cm⁻¹, 2.5 km/s, 13 ps, 1.5%; branch 3 at q = (0, 1/9, 1/5), ×4, 47 cm⁻¹, 4.3 km/s, 2.6 ps, 1.5%; branch 2 at q = (1/9, 0, 0), ×2, 23 cm⁻¹, 2.9 km/s, 9.6 ps, 1.4%. The modes nearest Γ also stand for the longer waves that the mesh misses, so their shares, and those of the lowest frequencies, depend on the mesh. The four-phonon rates are sampled at random, so the lifetime and share of a mode that is scattered mostly that way can be far off.", "It would be 13% higher without four-phonon scattering, the same with one isotope of each element, and the same by relaxation times, which treat every collision as resisting the flow. Tunnelling between modes gives 43% of it, or 0.72 W/(m K), which is left out of the shares of the heat above. Our own correction for the longest sound waves, which phono3py's mesh samples poorly, gives 7% of the conductivity. In grains of 100 nm, whose walls scatter every phonon, it is 1.58 W/(m K), or 95% as much. That includes 0.72 W/(m K) of tunnelling, which was calculated again with the walls' scattering added to the modes' widths. Of the heat in those grains, tunnelling aside, half is carried below 62 cm⁻¹ and nine tenths below 178, and the lowest three branches carry 61%. With tunnelling, the conductivity within such a grain is 2.04 W/(m K) along a, 1.11 along b and 1.87 along c. Tunnelling isn't calculated again for the mean values without four-phonon scattering and with one isotope of each element, but is held at 0.72 W/(m K).", "By the fitted force constants, the lowest optical mode at Γ is 57 cm⁻¹, moving the atoms mostly along b, with 60% of its kinetic energy on Zn and 40% on F (18% on F3 and 18% on F1); and the lowest mode of the waves that double the cell, at q = (0, 0, 1/2), is 36 cm⁻¹, moving the atoms mostly along b, with 51% of its kinetic energy on Zn, 34% on F (13% on F3 and 13% on F1) and 15% on Cu. Under 40 cm⁻¹ the fit can be off by tens of cm⁻¹, and can hide a weak instability. A mode can be low because its atoms are heavy, so these shares needn't show which atom is held most loosely.", "At 600 K its phonons are strongly damped. Heat then also shifts their frequencies, which is left out, and can change the value by a third or more.", "A separate calculation of its harmonic spectrum, by frozen waves, found no imaginary mode at its own wavevectors.", "The remaining notes are on the crystal's structure and ground state.", "Another structure of this formula, one from Alexandria in space group P4_2/mnm, lies 23 meV per atom below the crystal.", "The magnetic order is undecided, since the lowest states are too close to rank with confidence.", "Without a U, the gap in r²SCAN of a compound with moments on an open d shell can be several times too narrow."]}, "run_times": {"this_property": ["Drawing of randomly displaced supercells: 3 s on 4 vCPUs (Intel Xeon).", "r²SCAN single point, 82 runs (spin-polarised): from 14 s (72 atoms, 2×2×2 k-mesh) to 72 s (90 atoms, 2×2×2 k-mesh) on 16 vCPUs, summing to 46 min.", "PBEsol+U single point, 4 runs (18 atoms, spin-polarised): from 10 s (24 k-points, light settings) to 17 s (48 k-points) on 4 vCPUs (AMD EPYC), summing to 52 s.", "PBEsol+U single point (18 atoms, 168 k-points, spin-polarised): 17 s on 16 vCPUs (AMD EPYC).", "PBEsol+U search for the lowest filling of the orbitals, 2 runs (18 atoms, 12 k-points, spin-polarised, light settings): 9 to 51 s each on 4 vCPUs (AMD EPYC).", "PBEsol+U relaxation (18 atoms, 48 k-points, spin-polarised, 6 steps): 19 s on 16 vCPUs (AMD EPYC).", "PBEsol+U single point with band energies, 3 runs (18 atoms, 168 k-points, spin-polarised): from 15 s (bands at 32 k-points) to 21 s (bands at 114 k-points) on 16 vCPUs (AMD EPYC), summing to 51 s.", "PBEsol+U DFPT permittivity and Born charges with their ground state (18 atoms, 64 k-points, further k-points of its own for the field's response, spin-polarised): 48 s on 16 vCPUs (AMD EPYC).", "phono3py and FourPhonon, phonon Boltzmann transport with three-phonon scattering and randomly sampled four-phonon processes, after a fit of force constants to given forces (18 atoms, 405 three-phonon q-points): 9.9 min on 16 vCPUs (AMD EPYC).", "Together these used 16 vCPU-hours."]}}